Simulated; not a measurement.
{"formula": "YPd3", "space_group": "Pm-3m", "property": "relaxed structure and ground state", "method": {"name": "vdW-DF3-opt2", "program": "VASP 6.6.1", "in_general": "The crystal is relaxed with density functional theory in VASP, a plane-wave PAW code, using vdW-DF3-opt2, a nonlocal van der Waals functional, with spin. DFT starts from a learned potential's guess (PET-MAD or PET-OMat) where that lies near the starting structure, and from the starting structure too where the guess goes far. A few collinear magnetic orders are tried wherever a moment survives, and the relaxation keeps the starting symmetry unless such an order lowers it. All this is at 0 K, for perfectly ordered crystals, without zero-point energy, spin–orbit coupling or a Hubbard U. VASP gives the energies, forces and stresses, and our own optimiser moves the atoms and the cell, with the stress corrected for the finite cutoff."}, "structure": {"cell": {"a": 4.089}, "sites": [["Y", "1a", 0, 0, 0], ["Pd", "3c", 0, 0.5, 0.5]], "relaxed_in": "vdW-DF3-opt2", "starting_structure": "a measured one from the Crystallography Open Database", "before_relaxation": {"space_group": "Pm-3m", "cell": {"a": 4.068}, "sites": [["Y", "1a", 0, 0, 0], ["Pd", "3c", 0, 0.5, 0.5]]}}, "values": {"volume_Å3_per_atom": 17.09, "density_g_per_cm3": 9.91, "formation_energy_eV_per_atom": -0.897, "band_gap_eV": 0.0, "magnetic_order": "none"}, "measured": ["Measured at an unlisted temperature: a = 4.068 Å (Loebich and Raub, Journal of the Less-Common Metals 30, 47, 1973; COD 1522384). The relaxed volume is 1.6% larger."], "notes_on_the_results": {"notes": ["Relaxed YPd₃: space group Pm-3m, 4 atoms in the primitive cell, 17.09 Å³ per atom, 9.91 g/cm³", "Neighbours: Y has 12 Pd at 2.89 Å [cuboctahedron]. Pd has 4 Y at 2.89 Å and 8 Pd at 2.89 Å [cuboctahedron].", "Formation energy: −0.897 eV per atom, from hcp Y (space group P6_3/mmc) and fcc Pd (space group Fm-3m, ferromagnetic in vdW-DF3-opt2, unlike the real metal).", "Magnetism: no moments. No lower state came from starting with parallel spins.", "Band gap (vdW-DF3-opt2): none, so it is a metal. The density of states at the Fermi level, averaged over about 0.1 eV, is 0.45 per eV per atom."]}, "run_times": {"this_calculation": ["VASP, vdW-DF3-opt2 single point, 3 runs (4 atoms, light settings): from 23 s (5×5×5 k-mesh, spin-polarised) to 38 s (500 k-points, spin-polarised) on 16 vCPUs (AMD EPYC), summing to 87 s.", "The learned potential PET-OMat, finite-difference Hessian to precondition DFT's relaxation, 2 runs (4 atoms): 6 to 7 s each on 4 vCPUs (AMD EPYC).", "VASP, vdW-DF3-opt2 relaxation, 2 runs (4 atoms): 43 s (7×7×7 k-mesh, 2 steps) and 2.0 min (1,458 k-points, 3 steps) on 16 vCPUs (AMD EPYC).", "VASP, vdW-DF3-opt2 single point with band energies (4 atoms, 686 k-points, bands at 78 k-points): 42 s on 16 vCPUs (AMD EPYC).", "Together these used 79 vCPU-minutes."]}}